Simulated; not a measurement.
{"formula": "Mg3Bi2", "space_group": "P-3m1", "property": "point defect", "of": {"defect": "Tb on Mg's site", "site": ["Mg", "1a", 0, 0, 0]}, "method": {"name": "HSE06 supercell at one k-point, with the atoms held where r²SCAN+rVV10 left them after a search in PBEsol, and corrected for its size, with the 4f electrons of Tb held in the core, as many as Tb³⁺ has", "program": "VASP 6.6.1, with our DFT code for the band gap and the permittivities, and pydefect 0.10.1 for the correction", "known_error": "This sort of defect wasn't checked systematically, but donors' levels deeper than 0.1 eV were 0.3 eV from measured ones on average, and anion vacancies' 0.5 eV; any level at which the 4f shell of Tb gains or loses an electron is missing, and so is any charge that needs one."}, "notes": ["Charges from +1 to −1 were calculated, in a supercell of 50 atoms whose images lie 10.9 Å apart. There, at one mean-value k-point, away from Γ, VASP relaxed eleven defect structures with PBEsol, and then, with r²SCAN+rVV10, the best at each charge that the defect held. A relaxation stops, often at its first step in the second functional, once it is predicted to gain under 4 meV more in the first or 8 meV in the second, and that gain is counted. One that runs out of steps may have up to 50 meV left. The size correction (after Kumagai and Oba) uses a static permittivity of 27 to 31 by axis, from our DFT code's perturbation theory with r²SCAN. That functional gives this crystal a direct gap of only 0.47 eV, so the permittivity is a rough one, from a coarse k-mesh that avoids the points of high symmetry. Of two sites it is on the one that is lowest at a charge of +1, by 0.77 eV in PBEsol. Its other charges were started only there, and on another site its levels may differ.", "Only the nearest neighbours are listed, so longer bonds may be left out.", "The remaining notes are on the crystal's structure and ground state.", "Without spin–orbit coupling, the gap in r²SCAN+rVV10 of a compound of Pb, Bi or Po can be far wider than the real one, as it is in PbTe and Bi₂Te₃.", "With spin–orbit coupling a gap in r²SCAN+rVV10 is usually too narrow, so it needn't be nearer the real one than the gap without."], "caution": "Some of these results are doubtful; see the notes after them.", "structure": {"cell": {"a": 4.647, "c": 7.373}, "sites": [["Mg", "1a", 0, 0, 0], ["Mg", "2d", "1/3", "2/3", 0.3711], ["Bi", "2d", "1/3", "2/3", 0.7773]], "relaxed_in": "r²SCAN+rVV10", "starting_structure": "a calculated one from the Materials Project"}, "values": {"host_band_gap_eV": 0.24, "stable_charges": [1, 0], "further_charges_may_be_stable": true, "transition_levels": [{"charges": "+1/0", "above_valence_band_eV": null, "below_conduction_band_eV": null}]}, "ground_state": {"method": "r²SCAN+rVV10", "program": "our DFT code", "energy_above_hull_meV_per_atom": 0, "magnetic_order": "none"}, "notes_on_the_results": {"notes": ["VASP then ran HSE06 on three of the defect's structures and on the perfect cell, with the atoms held. Those are the states that were stable in r²SCAN or might become so, and the hybrid hasn't tested any other charge. The valence-band top is the perfect cell's highest level, moved by r²SCAN's step from its k-point to the true top, and the gap of 0.2 eV is HSE06's by our DFT code. Spin–orbit coupling is left out, and may narrow that gap by up to about 1 eV.", "As the Fermi level rises through the gap, the defect's charge goes from +1 to 0. (+1/0) isn't settled: at a charge of 0, not every starting structure settled in the search for a distortion that traps its electron. It isn't known whether the defect can turn negative.", "Counting from the valence-band top, the study from r²SCAN+rVV10's energies, in the same gap, has (+1/0) not settled.", "At a charge of +1, it has 6 Bi at 3.19 to 3.23 Å and 6 Mg at 3.83 to 3.87 Å, where Mg had 6 Bi at 3.15 Å and 6 Mg at 3.83 Å.", "The 4f electrons of Tb are held in the core, so any band edge, level or trapping that they would bring is left out. At a charge of −1 the extra electrons spread widely from each of the search's usual starting structures that settled in PBEsol, whose conduction band lies too low. So four distorted starting structures were relaxed again at a k-point where that band lies 0.52 eV higher. None gave a settled structure with those electrons localised in the gap. A DX centre isn't ruled out.", "These further numbers aren't settled. By HSE06's own states, at +1, 0 and −1, (+1/0) lies 0.01 eV inside the conduction band. The energy of so spread an electron depends on the cell. At its one k-point, the perfect crystal's lowest empty level lies 0.23 eV above the conduction-band bottom, and the electron gains up to 0.09 eV by exchange with itself.", "The remaining notes are on the crystal's structure and ground state.", "Spin–orbit coupling takes the ground state's density of states at the Fermi level from 0.00 to 0.03 per eV per atom."]}, "run_times": {"this_property": ["Our DFT code, r²SCAN single point, 2 runs (5 atoms): 4 s (75 k-points) and 11 s (320 k-points) on 4 vCPUs (Intel Xeon).", "Our DFT code, r²SCAN single point with band energies, 4 runs (5 atoms, 240 k-points): from 4 s (bands at 4 k-points) to 10 s (bands at 118 k-points) on 4 vCPUs, summing to 24 s.", "Our DFT code, HSE06 single point with band energies, 4 runs (5 atoms, 144 k-points): from 16 s (bands at 2 k-points) to 49 s (bands at 4 k-points) on 16 vCPUs, summing to 2.3 min.", "Our DFT code, r²SCAN single point with band energies (5 atoms, 196 k-points, bands at 4 k-points): 6 s on 4 vCPUs (Intel Xeon).", "Our DFT code, r²SCAN DFPT permittivity and Born charges with their ground state (5 atoms, 75 k-points): 2.3 min on 4 vCPUs (Intel Xeon).", "Our DFT code, r²SCAN DFPT Γ-point phonons with their ground state (5 atoms, 75 k-points): 4.1 min on 4 vCPUs (Intel Xeon).", "pydefect, finite-size charge corrections, 13 runs: 2 to 3 s each on 4 vCPUs (AMD EPYC), summing to 31 s.", "Its runs, timed or not, include those on the perfect crystal, and the semilocal search for the defect's structures."]}}